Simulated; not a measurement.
{"formula": "Pb0.75Rh0.25O2", "space_group": "P4_2/mnm", "property": "random alloy", "of": {"alloy": "Pb1-xRhxO2", "x": 0.25}, "method": {"name": "r²SCAN on a special quasirandom cell of 60 atoms, at 0 K and without the entropy of mixing", "program": "The DFT code, and icet 4.0 for the arrangement", "known_error": "We have no test on such alloys, and in our tests on eight alloys of two metals, the mixing energy missed the measured or fitted one by 17 meV per atom on average, and by 48 in Cu–Au."}, "notes": ["Those differ slightly, which adds to the error of any difference between the runs, and can by itself fail a check.", "In our tests on metals, r²SCAN made strong magnets' moments 14% too large on average, and gave moments to many that have no magnetic order, which can also shift a mixing energy.", "Without a U, r²SCAN's gap in a compound with moments on an open d shell can be several times too narrow, or missing.", "Spin–orbit coupling is left out, though it is strong on Rh, and can change or remove the moments, and with them the order and any gap.", "The distances are means over each shared site's 6 nearest atoms.", "The formation energy is relative to fcc Pb, fcc Rh and O₂ molecules.", "Our list of phases has no other structure of this formula, so none was compared."], "structure": {"cell": {"a": 4.866, "c": 3.339}, "sites": [[{"Pb": 0.75, "Rh": 0.25}, "2a", 0, 0, 0], ["O", "4f", 0.3075, 0.3075, 0]], "relaxed_in": "r²SCAN", "starting_structure": "one between the relaxed PbO2 and RhO2, both begun in the structure of PbO2, which is a measured one from the Crystallography Open Database"}, "values": {"mixing_energy_meV_per_atom": 47.4, "interaction_parameter_eV_per_shared_site": 0.758, "formation_energy_eV_per_atom": -0.915, "net_spin_moment_μB_per_atom": 0.09, "mean_sizes_of_spin_moments_in_atomic_spheres_μB": {"Rh": 0.52}, "density_g_per_cm3": 8.95, "volume_Å3_per_atom": 13.18, "volume_above_vegards_law_percent": 0.5, "mean_nearest_neighbour_distances_Å": {"Pb–O": 2.17, "Rh–O": 2.0}}, "ground_state": {"method": "r²SCAN", "program": "dft", "energy_above_hull_meV_per_atom": 78}, "notes_on_the_results": {"notes": ["Among measured and predicted phases the hull is of PbO2 (P4_2/mnm), Pb2Rh2O7 (Fd-3m) and solid O2 (C2/m), and lies 31 meV per atom below the end members in this structure, from which the mixing energy is taken.", "The mixing energy takes the end members on the cell's own k-points, and would be 47.4 meV per atom with them on their usual meshes. In our tests on small cells of metals, the k-points left errors of up to 4 meV per atom in the mixing energy.", "The cell's spins were started in the ferromagnetic order that was found for RhO2. No other start was tried, so a lower state may exist, and a real alloy's spins may be disordered. The mixing energy is taken from each end member's own lowest state, which for PbO2 has no moments.", "The structure is the supercell's average, in PbO2's symmetry, and the atoms lie up to 0.25 Å from its sites. A learned potential took the relaxation's first steps, and DFT finished it."]}, "run_times": {"this_property": ["r²SCAN single point, 23 runs: from 4 s (6 atoms, 432 k-points) to 17 s (12 atoms, 192 k-points, spin-polarised, light settings) on 4 vCPUs, summing to 2.9 min.", "r²SCAN single point, 4 runs: from 14 s (12 atoms, 704 k-points, spin-polarised) to 4.8 min (60 atoms, 120 k-points, spin-polarised) on 16 vCPUs (AMD EPYC), summing to 5.6 min.", "r²SCAN relaxation, 6 runs (6 atoms): from 7 s (216 k-points, spin-polarised, 3 steps) to 11 s (588 k-points, spin-polarised, 5 steps) on 4 vCPUs, summing to 53 s.", "r²SCAN relaxation, 2 runs (spin-polarised): 18 s (12 atoms, 704 k-points, 4 steps) and 4.7 min (60 atoms, 48 k-points, 6 steps) on 16 vCPUs (AMD EPYC).", "r²SCAN single point with band energies, 4 runs (6 atoms, 504 k-points): from 4 s (bands at 29 k-points) to 11 s (bands at 776 k-points) on 4 vCPUs (AMD EPYC 9R45), summing to 25 s.", "r²SCAN single point with band energies (6 atoms, 1,408 k-points, bands at 328 k-points, spin-polarised): 11 s on 16 vCPUs (AMD EPYC).", "r²SCAN single point with density of states (6 atoms, 250 k-points, 2,000-point k-mesh for the density of states): 20 s on 4 vCPUs (AMD EPYC 7R43).", "r²SCAN+SOC single point with density of states (6 atoms, 250 k-points, 2,000-point k-mesh for the density of states): 44 s on 4 vCPUs (AMD EPYC 9R45).", "r²SCAN+SOC single point with band energies (6 atoms, 250 k-points, bands at 12 k-points): 3 s on one H100 GPU.", "The learned potential PET-MAD, first guess at the structure, which DFT may not use (6 atoms): 9 s on 4 vCPUs (Intel Xeon).", "r²SCAN single point, 2 runs (spin-polarised, light settings): 22 s (6 atoms, 300 k-points) and 37 s (12 atoms, 160 k-points) on 4 vCPUs (AMD EPYC).", "The learned potential PET-OMat, relaxations of the shaken end members, with the choice of their supercell (60 atoms): 25 s on 4 vCPUs (Intel Xeon).", "icet and the learned potential PET-OMat, search for a special quasirandom structure, and its relaxation to start DFT from (60 atoms): 21 s on 4 vCPUs (Intel Xeon).", "Together these used 3.3 vCPU-hours and 3 s of an H100.", "Of these, the runs added for a random alloy's supercell (methods run: r²SCAN, a learned potential) used 3.3 vCPU-hours.", "A calculation may also rest on runs that weren't added for it.", "Its runs, timed or not, include those on its pure end members."]}}